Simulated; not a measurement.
{"material": "amorphous Ta₅₇Mg₃₃Al₁₀ oxide", "family": "amorphous high-κ oxides", "design": {"base": "Ta", "second": "Al", "second_percent": 10, "third": "Mg", "third_percent": 33, "fourth": null, "fourth_percent": 0, "nitrogen": 0}, "nominal_atomic_percent": {"Al": 3.44, "Mg": 11.36, "O": 65.58, "Ta": 19.62}, "method": "One cell of this glass, which learned potentials quenched from the melt and DFT then relaxed. One cell's values scatter about the glass's. Springs kept the hot anions from pairing. So fast a quench leaves more disorder than a real glass has, and the composition may really crystallise or unmix. VASP then calculated the cells in r²SCAN+rVV10 at one k-point, without spin. A cell counts as relaxed if no force is over 0.15 eV/Å. A learned potential proposes how the ions follow a strain or a field, and directions in which it slides are pinned. That can leave one cell's modulus a fifth too high. The moduli are Voigt's averages, an upper bound. Neighbours are counted within 1.32 times the cation's usual distance to its three nearest anions, and their means are over the cations. The mean bond length averages each kind of bond's median. The formation energy is from the elements' crystals and molecules, whose runs had their own cutoff and k-meshes, with no correction. The electrons' responses are plain r²SCAN's. The spectrum is of independent electrons on a finer mesh, with the empty bands raised by HSE06's shift. Tauc's line is fitted where α is 30,000 to 200,000 per cm, and no gap is given where it ends well below the cells' lowest transitions. The index is at 633 nm, from ε∞ in a finite field, with that spectrum's dispersion.", "check_against_measurements": {"summary": "Against measurements on dense films and bulk glasses of oxides and oxynitrides, this method's mean error, and its root-mean-square error in a change, were: density 1% low and 5% (45 cases); Young's modulus 18% low and 21% (29 cases); index 1% high and 3% (34 cases); dielectric constant κ 3% low and 37% (76 cases); Tauc gap 13% low and 23% (31 cases, and 1 with no value). Over amorphous materials of all sorts, they were 1% high and 2% for 50 bond lengths, and 1% high and 13% for 53 coordination numbers. No formation energy or thermal conductivity was compared.", "properties": {"density": {"bar": "met", "least_change_taken_as_resolved": "12%"}, "Young's modulus": {"bar": "missed, with an error in a change of 21% (23% among films), against a bar of 11% and 64% for predicting no change", "least_change_taken_as_resolved": "26%"}, "refractive index": {"bar": "missed, with an error in a change of 4.1% among films, against a bar of 3.5% and 19% for predicting no change", "least_change_taken_as_resolved": "7%"}, "dielectric constant κ": {"bar": "missed, with an error in a change of 37% (45% among films), against a bar of 15% and 90% for predicting no change", "least_change_taken_as_resolved": "57%"}, "Tauc gap": {"bar": "missed, with an error in a change of 23%, against a bar of 9% and 39% for predicting no change", "least_change_taken_as_resolved": "26%"}, "mean bond length": {"bar": "missed, with an error in a change of 2.7% among films, against a bar of 2% and 22% for predicting no change", "least_change_taken_as_resolved": "4%"}, "mean coordination number": {"bar": "missed, with an error in a change of 13% (15% among films), against a bar of 10% and 69% for predicting no change", "least_change_taken_as_resolved": "17%"}}}, "atoms_in_the_cell": {"Al": 3, "Mg": 11, "O": 63, "Ta": 19}, "density_g_per_cm3": 6.413, "youngs_modulus_gpa": 102.177, "mean_coordination": 5.182, "mean_bond_length_angstrom": 1.957, "formation_energy_ev_per_atom": -3.055, "bulk_modulus_gpa": 82.277, "shear_modulus_gpa": 39.511, "failures": [], "structure_from_the_learned_potential": {"cubic_cell_side_angstrom": 10.775, "positions_angstrom": {"Al": [[3.94, 9.51, 2.092], [10.383, 10.044, 2.658], [1.614, 5.933, 6.341]], "Mg": [[7.06, 9.479, 2.749], [7.22, 4.733, 4.028], [0.338, 10.282, 8.994], [5.753, 1.651, 7.717], [3.536, 4.304, 4.384], [0.286, 3.375, 8.0], [5.431, 10.096, 5.682], [2.763, 1.158, 7.3], [2.543, 5.467, 1.181], [5.093, 6.764, 9.564], [10.575, 5.441, 0.096]], "O": [[9.458, 9.912, 7.865], [6.155, 10.676, 3.917], [1.003, 5.763, 4.67], [4.188, 2.472, 3.603], [1.981, 1.769, 1.689], [0.19, 5.288, 7.199], [5.146, 6.966, 7.408], [4.33, 8.518, 5.411], [7.428, 8.654, 9.336], [9.038, 3.684, 7.272], [5.248, 8.407, 2.484], [10.113, 8.451, 10.298], [6.866, 6.047, 10.27], [5.247, 3.362, 10.362], [2.494, 3.726, 10.768], [3.568, 5.738, 3.031], [0.676, 1.258, 9.836], [7.986, 3.251, 0.255], [0.637, 4.566, 1.855], [6.919, 6.609, 3.322], [6.153, 4.615, 2.187], [2.077, 7.492, 7.001], [10.299, 8.232, 2.756], [3.235, 5.158, 6.171], [4.348, 8.486, 9.184], [10.042, 2.16, 1.481], [3.479, 10.678, 3.268], [10.75, 3.806, 9.916], [3.934, 10.2, 7.394], [7.34, 2.809, 4.798], [8.743, 10.697, 2.305], [5.913, 0.102, 9.011], [2.178, 1.14, 5.43], [4.572, 6.218, 0.679], [1.304, 6.661, 0.199], [1.808, 3.309, 3.972], [10.689, 9.192, 5.488], [7.812, 8.261, 1.384], [9.191, 5.446, 3.733], [2.099, 9.551, 9.827], [9.138, 0.381, 5.404], [9.095, 6.196, 1.122], [5.472, 4.773, 5.008], [3.953, 5.3, 8.832], [2.653, 8.414, 1.698], [2.228, 3.091, 7.926], [3.736, 1.411, 9.057], [0.485, 10.098, 1.174], [1.328, 10.519, 7.352], [8.298, 0.492, 10.288], [8.208, 8.625, 4.19], [7.723, 1.384, 7.506], [9.215, 6.133, 9.249], [6.834, 1.821, 2.239], [9.913, 3.086, 4.595], [5.072, 3.414, 7.664], [7.131, 5.364, 7.137], [4.435, 10.351, 0.621], [0.626, 0.321, 3.712], [10.613, 1.809, 6.808], [5.305, 1.299, 5.84], [9.003, 7.265, 6.517], [7.138, 9.647, 6.741]], "Ta": [[0.787, 2.542, 0.31], [5.131, 5.121, 6.827], [9.0, 5.628, 7.48], [3.749, 8.282, 7.111], [5.878, 1.727, 4.073], [8.806, 7.09, 2.81], [0.248, 4.391, 3.708], [8.458, 7.592, 10.47], [8.346, 1.439, 1.167], [7.769, 10.47, 8.56], [2.391, 1.389, 3.458], [6.547, 4.375, 0.361], [4.121, 10.328, 9.579], [5.144, 6.49, 2.427], [8.859, 2.236, 6.008], [0.467, 0.242, 5.795], [8.825, 9.063, 5.912], [1.296, 8.571, 0.442], [3.55, 3.513, 9.188]]}}, "structure_relaxed_by_dft": {"cubic_cell_side_angstrom": 10.747, "positions_angstrom": {"Al": [[3.94, 9.484, 2.12], [10.352, 10.04, 2.639], [1.61, 5.932, 6.308]], "Mg": [[7.043, 9.462, 2.727], [7.217, 4.727, 4.036], [0.308, 10.218, 8.983], [5.72, 1.63, 7.697], [3.529, 4.296, 4.372], [0.271, 3.351, 7.98], [5.403, 10.075, 5.65], [2.732, 1.163, 7.309], [2.533, 5.453, 1.189], [5.106, 6.764, 9.535], [10.546, 5.417, 0.098]], "O": [[9.422, 9.865, 7.826], [6.18, 10.655, 3.917], [0.998, 5.776, 4.64], [4.175, 2.49, 3.586], [2.013, 1.778, 1.679], [0.19, 5.259, 7.152], [5.13, 6.976, 7.346], [4.25, 8.532, 5.384], [7.386, 8.606, 9.291], [9.019, 3.656, 7.279], [5.245, 8.382, 2.505], [10.079, 8.449, 10.258], [6.867, 6.024, 10.211], [5.237, 3.348, 10.34], [2.494, 3.745, 10.739], [3.534, 5.708, 3.011], [0.685, 1.239, 9.79], [7.996, 3.243, 0.229], [0.632, 4.538, 1.843], [6.919, 6.598, 3.344], [6.16, 4.62, 2.185], [2.032, 7.477, 7.019], [10.301, 8.224, 2.698], [3.217, 5.159, 6.144], [4.328, 8.465, 9.147], [10.034, 2.151, 1.486], [3.522, 10.677, 3.287], [10.728, 3.788, 9.888], [3.933, 10.205, 7.402], [7.331, 2.802, 4.792], [8.71, 10.67, 2.295], [5.89, 0.104, 9.013], [2.184, 1.131, 5.434], [4.594, 6.217, 0.681], [1.291, 6.65, 0.216], [1.811, 3.299, 3.982], [10.662, 9.146, 5.466], [7.779, 8.228, 1.373], [9.176, 5.422, 3.707], [2.099, 9.535, 9.836], [9.105, 0.364, 5.385], [9.057, 6.163, 1.109], [5.45, 4.773, 4.969], [3.991, 5.3, 8.79], [2.625, 8.42, 1.746], [2.209, 3.09, 7.91], [3.714, 1.421, 9.062], [0.468, 10.127, 1.151], [1.336, 10.461, 7.351], [8.295, 0.472, 10.245], [8.205, 8.605, 4.155], [7.688, 1.375, 7.486], [9.241, 6.116, 9.226], [6.821, 1.839, 2.222], [9.902, 3.079, 4.614], [5.035, 3.389, 7.627], [7.107, 5.322, 7.12], [4.449, 10.309, 0.646], [0.632, 0.324, 3.701], [10.575, 1.767, 6.817], [5.283, 1.304, 5.817], [8.956, 7.232, 6.487], [7.096, 9.622, 6.715]], "Ta": [[0.8, 2.522, 0.302], [5.128, 5.119, 6.807], [8.997, 5.605, 7.461], [3.706, 8.28, 7.101], [5.862, 1.73, 4.05], [8.786, 7.082, 2.798], [0.245, 4.381, 3.702], [8.43, 7.554, 10.431], [8.334, 1.44, 1.145], [7.723, 10.422, 8.54], [2.394, 1.4, 3.46], [6.547, 4.363, 0.355], [4.084, 10.304, 9.581], [5.137, 6.46, 2.45], [8.818, 2.21, 6.012], [0.475, 0.221, 5.788], [8.794, 9.037, 5.894], [1.269, 8.557, 0.481], [3.552, 3.51, 9.159]]}}, "run_times": ["melt and quench on the learned potential PET-MAD-S 1.6 (with VASP's single points, to correct its pressure), 6 runs (96 to 102 atoms): 2,913 to 7,277 s each on 4 vCPUs (AMD EPYC, Intel Xeon).", "r²SCAN+rVV10 relaxation in VASP, 6 runs (96 to 102 atoms): 261 to 2,104 s each on 16 vCPUs (AMD EPYC, Intel Xeon).", "r²SCAN response to a field in VASP, 4 runs (96 to 102 atoms): 760 to 1,563 s each on 16 vCPUs (AMD EPYC, Intel Xeon).", "r²SCAN+rVV10 force constants in VASP, 4 runs (96 to 102 atoms): 384 to 679 s each on 16 vCPUs (AMD EPYC).", "r²SCAN+rVV10 elastic constants in VASP, 6 runs (96 to 102 atoms): 610 to 1,033 s each on 16 vCPUs (AMD EPYC, Intel Xeon).", "HSE06 levels in VASP, 4 runs (96 to 102 atoms): 146 to 272 s each on 16 vCPUs (AMD EPYC, Intel Xeon).", "r²SCAN optical spectrum in VASP, 4 runs (96 to 102 atoms): 370 to 864 s each on 16 vCPUs (AMD EPYC, Intel Xeon).", "r²SCAN response to a field in VASP (again, by damped steps, as the Born charges had missed their sum rule) (102 atoms): 2,857 s on 16 vCPUs (AMD EPYC)."]}